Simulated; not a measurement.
{"formula": "CaRhRuO6", "space_group": "P-31c", "property": "band gap", "method": {"name": "HSE06, without phonons or spin–orbit coupling", "program": "dft", "known_error": "In our one test on a magnet of a 4d or 5d metal HSE06's gap was about 2 eV wider than the measured one, and in 44 magnetic insulators of 3d metals it missed by 0.7 eV on average."}, "notes": ["HSE06's band edges were sought on its k-mesh, at points where the ground state's bands lie at or near their edges, and where its own levels pointed to a narrower gap. So a place that symmetry doesn't fix is usually taken from those bands, and is only rough.", "Coordinates of k are in the reciprocal axes of the conventional cell.", "The remaining notes are on the crystal's structure and ground state.", "The ground state leaves out spin–orbit coupling, which is strong on Rh and Ru, and can change or remove the moments, and with them the order and any gap.", "r²SCAN can choose the wrong magnetic order, or give one to a crystal that really has none."], "caution": "Some of these results are doubtful; see the notes after them.", "values": {"band_gap_eV": 1.17, "gap_type": "indirect", "valence_top_at": "near k = (0.33, 0.33, 0.01)", "conduction_bottom_at": "near k = (0, 0, 0.33)", "least_direct_gap_eV": 1.28, "least_direct_gap_at": "near k = (0.33, 0.33, 0.01)"}, "structure": {"cell": {"a": 5.18, "c": 9.759}, "sites": [["Ca", "2b", 0, 0, 0], ["Rh", "2c", "1/3", "2/3", 0.25], ["Ru", "2d", "2/3", "1/3", 0.25], ["O", "12i", 0.0046, 0.3782, 0.6425]], "relaxed_in": "r²SCAN", "starting_structure": "a calculated one from the Alexandria database"}, "ground_state": {"method": "r²SCAN", "program": "dft", "energy_above_hull_meV_per_atom": 55, "band_gap_eV": 0.16, "magnetic_order": "antiferromagnetic", "kind_of_order_is_decided_in_this_method": false}, "notes_on_the_results": {"notes": ["HSE06 can hold up moments and open a false gap in a compound of a 4d or 5d metal that is really a metal, as many ruthenates and molybdates are.", "The remaining notes are on the crystal's structure and ground state.", "The magnetic order is undecided, since the lowest states are too close to rank with confidence."]}, "run_times": {"this_property": ["HSE06 single point with band energies (18 atoms, 48 k-points, bands at 7 k-points, spin-polarised): 3.9 min on 16 vCPUs (Intel Xeon)."]}}